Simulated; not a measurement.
{"formula": "Cs2Pd2NpTe4", "space_group": "C2/m", "property": "Mössbauer parameters", "of": {"nucleus": "237Np"}, "method": {"name": "r²SCAN+rVV10", "program": "dft", "known_error": "In our tests its isomer shifts missed 6 measured ones by 6 mm/s on average, of a range of 92."}, "notes": ["The parameters are for atoms at rest. They are calculated with harder PAW data than usual. Velocities are for the γ ray of 59.54 keV.", "The isomer shift is against NpAl₂, from the density at the nucleus by a straight line that is fitted to the measured shifts of 6 sites. So few sites, of which only one is in a metal, make the known error itself unsure. The one of Np(VI) was missed by 16 mm/s when it was left out of the fit. We haven't compared this nucleus's calculated couplings with measured ones.", "Spin–orbit coupling is left out, which can move the gradients at and beside Np and Te. In our tests it moved some heavy elements' by next to nothing, and Bi's in Bi₂Se₃ by over half.", "The remaining notes are on the crystal's structure and ground state.", "A partly filled 5f shell has several states in r²SCAN, and a calculation can end in one that is up to 0.1 eV per atom above the lowest, with another gap and another ranking of the magnetic orders. In our tests, r²SCAN's volumes for metals with moments on uranium, plutonium or americium ran from 6% too small to 15% too large.", "The ground state's moments on neptunium are the spins alone, without the orbital moments that spin–orbit coupling brings. The real moments on neptunium, and their order, may be quite different, and in many such metals they vanish.", "Spin–orbit coupling, which is left out, splits the 5f bands of neptunium, and DFT can miss strong correlation in them, so the real states at the Fermi level may be quite different.", "r²SCAN+rVV10 can give a metal moments that are too large, or that the real one lacks, and can choose the wrong order."], "caution": "Some of these results are doubtful; see the notes after them.", "structure": {"cell": {"a": 16.031, "b": 4.395, "c": 8.959, "beta": 107.52}, "sites": [["Cs", "4i", 0.1348, 0, 0.5602], ["Pd", "4i", 0.3157, 0, 0.0071], ["Np", "2a", 0, 0, 0], ["Te", "4i", 0.1981, 0, 0.1639], ["Te", "4i", 0.482, 0, 0.2303]], "relaxed_in": "r²SCAN+rVV10", "starting_structure": "a calculated one from the Alexandria database"}, "values": {"sites": {"Np": {"isomer_shift_mm_per_s": 13, "quadrupole_coupling_mm_per_s": null}}}, "ground_state": {"method": "r²SCAN+rVV10", "program": "dft", "energy_above_hull_meV_per_atom": 76, "magnetic_order": "ferromagnetic", "kind_of_order_is_decided_in_this_method": false}, "notes_on_the_results": {"notes": ["At Np the quadrupole coupling comes out as 15.11 mm/s in size. That isn't given as a value, since a coarser mesh of k-points changes it by 7.43 mm/s.", "No quadrupole coupling is given as a value, since the f shell may be partly filled, and this calculation can't be relied on for which of its orbitals are filled.", "No hyperfine field is given, since at Np it usually comes mostly from the 5f electrons' orbital moment, which needs spin–orbit coupling.", "The remaining notes are on the crystal's structure and ground state.", "The magnetic order is undecided, since an order that lay near or below parallel spins in rougher runs has no final run on this structure."]}, "run_times": {"this_property": ["r²SCAN+rVV10 single point with electric field gradients, 2 runs (18 atoms, spin-polarised, 800 eV cutoff): 16 min (144 k-points) and 63 min (360 k-points) on 32 vCPUs (Intel Xeon)."]}}